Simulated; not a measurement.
{"fragment": "CH2C(CH)OH", "formula": "C3H4O", "face": "Ir(111)", "about": "Part of a network of reactions for the thermal atomic layer deposition of Ir on itself. The slab was cut from the crystal at rev-vdW-DF2's lattice (a = 3.859 Å), and is 11.1 Å thick, with its lowest 67% of atoms held. In rev-vdW-DF2's tests of this slab with Cl, CO and an adatom, a finer k-mesh than the energies' moved an energy of adsorption by up to 0.02 eV (1.0%), a wider cell (where the site was the same) by 0.05 eV (2.3%), and more held layers by 0.06 eV (2.9%), where the percentages are of those energies' mean size.", "method": "Plane-wave PAW DFT. rev-vdW-DF2 made the structures and vibrations, from starts that learned potentials proposed, and r²SCAN+rVV10, optB88-vdW and RPBE are single points on those structures. optB88-vdW is close kin to rev-vdW-DF2, so their agreement shows little, and RPBE has no dispersion, so it binds large fragments too weakly. A star marks what is adsorbed. Each fragment is alone in its cell on a clean face, where a film that grows is crowded and rough. Energies are electronic, with no zero-point energy unless they say so. The slab is Ir96, with its lowest 64 atoms held, in a cell of 1.03 nm² by 27.5 Å, with a dipole correction. Its k-mesh is 2×2 shifted for structures and 3×3 shifted for energies, which are extrapolated from a Gaussian smearing of 0.2 eV. Each energy had a search for lower electronic states. rev-vdW-DF2's also tested for a magnet, and the other methods have spin only where it found one. Free molecules and solids were relaxed in rev-vdW-DF2 too, in cells and meshes of their own, and each method has one cutoff for them and the slab. Atoms count as bonded within 1.22 times the sum of their covalent radii plus 0.1 Å, and hollows of different stacking aren't told apart. Wavenumbers are with the slab held still, so by the reduced mass the stretch of a bond to one of its atoms is too low, by up to about half where that atom is much the lighter.", "search": "The learned potential PET-MAD relaxed 112 starts, which were made by docking it at random sites. It then tried 64 changes to the lowest. Another learned potential relaxed 144 more starts. DFT relaxed 4 of the proposed structures.", "known_errors": ["Against 9 binding energies of H, O and small molecules on Ru, Rh and Ir, derived from measurements, the mean absolute error was 0.33 eV (29% of the mean size) in rev-vdW-DF2, 0.49 (43%) in r²SCAN+rVV10, 0.33 (29%) in optB88-vdW and 0.29 (25%) in RPBE. In rev-vdW-DF2, all of them were too strong. RPBE's error is mostly that of NH₃ and two alkanes, which it binds too weakly or not at all. In rev-vdW-DF2, 7 differences between them of over 0.2 eV (0.61 on average) were 25% off, and 100% had the right sign. So rev-vdW-DF2 missed our pass mark (0.2 eV and 25%, with differences under 50% off and 85% right in sign). Trends between faces are barely tested. No measured case had a halogen, a precursor or a large ligand, or was on Mo or a compound.", "A random 75 early fragments were searched again, about three times as hard and from another seed. In rev-vdW-DF2 that found a state over 0.1 eV lower (3% of a mean formation energy) in 6 of them, by at most 0.8 eV. The larger ones among them had had about 50 to 65 starts on PET-MAD, where later ones have 112."], "formation_energy_eV": {"reaction": "3 CH4(g) + H2O(g) → CH2C(CH)OH* + 5 H2(g)", "rev-vdW-DF2": 2.48, "r²SCAN+rVV10": 2.63, "optB88-vdW": 2.56, "RPBE": 3.95, "range": "1.47 eV, 51% of their mean size (0.15 eV without RPBE)", "signs": "agree"}, "in_rev-vdW-DF2": {"bonded": "C to 2 Ir; C to 1 Ir (×2)", "bonds_to_the_slab_Å": {"C1–Ir(s)": [2.03, 2.2], "C3–Ir(s)": [2.31], "C4–Ir(s)": [2.11]}, "own_bonds_Å": {"C1–H2": 1.11, "C1–C3": 1.44, "C3–C4": 1.48, "C4–H5": 1.1, "C4–H6": 1.1, "C3–O7": 1.36, "O7–H8": 0.98}, "bader_charge_e": -0.21, "bader_charges_e": {"C1": -0.28, "H2": 0.05, "C3": 0.51, "C4": -0.09, "H5": 0.04, "H6": 0.04, "O7": -1.06, "H8": 0.56}, "work_function_eV": {"clean": 5.75, "with_it": 5.17}, "d_band_centre_of_the_bonded_atoms_when_clean_eV": -2.13, "largest_move_of_a_slab_atom_Å": 0.13, "wavenumbers_cm-1": "88 123 163 266 351 384 440 461 594 651 703 786 833 1026 1051 1103 1132 1274 1367 1394 2878 2951 3026 3584", "poses_and_their_eV_above_it_on_the_structures_mesh": [["C to 2 Ir; C to 1 Ir (×2)", 0.0], ["C to 2 Ir; C to 1 Ir (×2)", 0.1], ["C to 2 Ir; C to 1 Ir (×2)", 0.19]], "structure_Å": "C1 0.00 0.00 1.64; H2 -0.04 -0.95 2.22; C3 0.81 1.04 2.23; C4 0.39 2.46 2.16; H5 1.14 3.11 2.62; H6 -0.60 2.61 2.61; O7 1.70 0.76 3.23; H8 2.00 -0.16 3.15; Ir(s) -1.24 0.41 0.09; Ir(s) 1.54 0.43 0.13; Ir(s) 0.16 2.83 0.09"}, "run_times": ["a search for a fragment's poses with the learned potential PET-MAD (104 atoms): 590 s on 16 vCPUs (AMD EPYC).", "relaxations with a learned potential, and not DFT (104 atoms): 26 s on one shared H100.", "rev-vdW-DF2 relaxation of a slab, 5 runs (96 to 104 atoms): 58 to 221 s each on 16 vCPUs (AMD EPYC).", "rev-vdW-DF2 single point on a slab, with a search for lower electronic states, 3 runs (96 to 104 atoms): 30 to 815 s each on 16 vCPUs (AMD EPYC).", "r²SCAN+rVV10 single point on a slab, with a search for lower electronic states, 2 runs (96 to 104 atoms): 206 to 375 s each on 16 vCPUs (AMD EPYC).", "optB88-vdW single point on a slab, with a search for lower electronic states, 2 runs (96 to 104 atoms): 52 to 136 s each on 16 vCPUs (AMD EPYC).", "RPBE single point on a slab, with a search for lower electronic states, 2 runs (96 to 104 atoms): 39 to 79 s each on 16 vCPUs (AMD EPYC).", "rev-vdW-DF2 force constants of an adsorbate by finite differences in the DFT code, 2 runs (104 atoms): 859 to 866 s each on 16 vCPUs (AMD EPYC)."]}